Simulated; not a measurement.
{"formula": "Mg3PdGa", "space_group": "Pm", "property": "relaxed structure and formation energy", "method": {"name": "r²SCAN", "program": "dft", "known_error": "On alloys and other crystals with few anions or none in our tests, it missed measured formation enthalpies by 0.05 eV per atom and volumes by 1.5% on average. Its competing phases and elements may have used any of our builds. Put on one zero, their energies agreed within 0.13 meV per atom in nine of ten, but about one magnetic run in fifty ended in another state."}, "notes": ["DFT took every step of the relaxation. No distortion of lower symmetry was looked for, except any that an order of spins or orbitals brings, so the crystal may be unstable against one.", "The hull is built from a list of measured and predicted phases of these elements, in the same method. Most of those were relaxed by a learned potential and then loosely by DFT, which in a few left the potential's cell as it was.", "In our tests the cohesive energies of 22 transition metals missed by 0.4 eV per atom on average, and a compound carries its elements' errors in proportion.", "The states at the Fermi level are averaged over about 0.1 eV.", "A label such as Mg1 counts that element's sites, in the structure's order.", "The formation energy is relative to hcp Mg, fcc Pd (ferromagnetic in r²SCAN, unlike the real metal; the moments lower that metal by about 10 meV per Pd atom) and α-Ga."], "caution": "Some of these results are doubtful; see the notes after them.", "values": {"formation_energy_eV_per_atom": -0.334, "energy_above_hull_meV_per_atom": 84, "cohesive_energy_eV_per_atom": 2.75, "band_gap_eV": 0.0, "states_at_fermi_level_per_eV_per_atom": 0.28, "unenhanced_sommerfeld_coefficient_mJ_per_K2_per_mol_of_atoms": 0.66, "density_g_per_cm3": 4.48, "volume_Å3_per_atom": 18.44, "magnetic_order": "none", "dimensions_of_bonding": 3, "is_polar": true, "nearest_neighbours_Å": {"Mg–Ga": 2.69, "Mg–Pd": 2.69, "Pd–Ga": 2.69}, "neighbours": {"Mg1": "4 Ga (2 at 2.79, 1 at 3.03 and 1 at 3.05 Å) and 7 Mg at 3.03 to 3.32 Å", "Mg2": "4 Pd (2 at 2.69 and 2 at 2.90 Å), 8 Mg at 2.84 to 3.35 Å and 1 Ga at 2.92 Å", "Mg3": "3 Ga (1 at 2.69 and 2 at 2.84 Å), 2 Pd at 2.71 Å and 6 Mg at 2.88 to 3.21 Å", "Mg4": "1 Ga at 2.73 Å, 4 Pd (2 at 2.77 and 2 at 2.98 Å) and 7 Mg at 2.84 to 3.23 Å", "Mg5": "3 Pd (1 at 2.70, 1 at 2.74 and 1 at 3.00 Å), 3 Ga (2 at 2.95 and 1 at 3.30 Å) and 6 Mg (4 at 3.06 and 2 at 3.23 Å)", "Mg6": "3 Pd (1 at 2.77, 1 at 2.79 and 1 at 2.97 Å), 8 Mg (2 at 2.98, 4 at 3.14 and 2 at 3.35 Å) and 1 Ga at 3.01 Å", "Pd1": "9 Mg at 2.71 to 2.97 Å and 1 Ga at 2.80 Å", "Pd2": "3 Ga (2 at 2.69 and 1 at 2.70 Å) and 7 Mg at 2.69 to 3.00 Å", "Ga1": "7 Mg at 2.69 to 3.05 Å, 2 Pd at 2.69 Å and 2 Ga at 2.85 Å", "Ga2": "2 Pd at 2.70 and 2.80 Å, 6 Mg at 2.79 to 3.30 Å and 2 Ga at 2.85 Å"}, "shortest_distances_of_other_pairs_Å": {"Pd–Pd": 3.33}, "lowest_mixture_of_other_formulas": [{"formula": "Mg4PdGa", "space_group": "I422", "share_of_atoms": 0.6, "formation_energy_eV_per_atom": -0.362, "structure_is_from": "Alexandria"}, {"formula": "Mg2PdGa", "space_group": "P6_3/mmc", "share_of_atoms": 0.4, "formation_energy_eV_per_atom": -0.504, "structure_is_from": "OQMD"}], "energy_above_that_mixture_meV_per_atom": 84, "lower_form_from_a_second_start": {"space_group": "Pm", "cell": {"a": 6.629, "b": 4.281, "c": 7.06, "beta": 107.65}, "sites": [["Mg", "1a", 0, 0, 0], ["Mg", "1a", 0.1666, 0, 0.4425], ["Mg", "1a", 0.3913, 0, 0.8748], ["Mg", "1a", 0.6427, 0, 0.5911], ["Mg", "1b", 0.4067, 0.5, 0.2326], ["Mg", "1b", 0.9986, 0.5, 0.6642], ["Pd", "1b", 0.3868, 0.5, 0.6168], ["Pd", "1b", 0.9863, 0.5, 0.2495], ["Ga", "1a", 0.726, 0, 0.2317], ["Ga", "1b", 0.6945, 0.5, 0.9248]]}}, "structure": {"cell": {"a": 5.546, "b": 4.451, "c": 7.917, "beta": 109.32}, "sites": [["Mg", "1a", 0, 0, 0], ["Mg", "1a", 0.0874, 0, 0.4354], ["Mg", "1a", 0.3914, 0, 0.8085], ["Mg", "1a", 0.6301, 0, 0.5232], ["Mg", "1b", 0.2875, 0.5, 0.2526], ["Mg", "1b", 0.9682, 0.5, 0.714], ["Pd", "1b", 0.4033, 0.5, 0.6167], ["Pd", "1b", 0.8014, 0.5, 0.3402], ["Ga", "1a", 0.5774, 0, 0.1678], ["Ga", "1b", 0.689, 0.5, 0.9817]], "relaxed_in": "r²SCAN", "before_relaxation": {"source": "a calculated one from the Alexandria database", "space_group": "Pm", "cell": {"a": 5.579, "b": 4.473, "c": 8.034, "beta": 109.85}, "sites": [["Mg", "1a", 0, 0, 0], ["Mg", "1a", 0.0838, 0, 0.438], ["Mg", "1a", 0.3902, 0, 0.8126], ["Mg", "1a", 0.6291, 0, 0.5304], ["Mg", "1b", 0.2751, 0.5, 0.2555], ["Mg", "1b", 0.9669, 0.5, 0.7218], ["Pd", "1b", 0.397, 0.5, 0.6186], ["Pd", "1b", 0.7933, 0.5, 0.351], ["Ga", "1a", 0.5681, 0, 0.173], ["Ga", "1b", 0.6905, 0.5, 0.9917]]}}, "notes_on_the_results": {"notes": ["Started from a learned potential's guess instead, DFT relaxes the crystal into another form, with space group Pm and 19.09 Å³ per atom, which is 9 meV per atom lower.", "Neighbours in that form: Mg1 and Mg3 have 3 Ga at 2.79 to 2.88 Å, 2 Pd at 2.79 to 2.80 Å and 7 Mg at 2.96 to 3.44 Å. Mg2 has 4 Pd (2 at 2.62 and 2 at 2.67 Å), 1 Ga at 2.85 Å and 7 Mg at 2.96 to 3.28 Å. Mg4 has 3 Ga (1 at 2.76 and 2 at 3.12 Å), 2 Pd at 2.77 Å and 7 Mg at 2.97 to 3.32 Å. Mg5 has 2 Pd at 2.76 and 2.83 Å, 3 Ga (2 at 3.01 and 1 at 3.30 Å) and 8 Mg at 3.28 to 3.44 Å. Mg6 has 2 Pd at 2.69 and 2.90 Å, 8 Mg at 3.05 to 3.35 Å and 1 Ga at 3.11 Å. Pd1 has 1 Ga at 2.49 Å, 8 Mg at 2.67 to 2.80 Å and 1 Pd at 3.10 Å. Pd2 has 3 Ga (1 at 2.51 and 2 at 2.73 Å), 6 Mg at 2.62 to 2.90 Å and 1 Pd at 3.10 Å. Ga1 has 2 Pd at 2.73 Å, 6 Mg at 2.76 to 3.01 Å and 2 Ga at 3.01 Å. Ga2 has 2 Pd at 2.49 and 2.51 Å (176° apart), 8 Mg at 2.88 to 3.30 Å and 2 Ga at 3.01 Å [cuboctahedron].", "The other values and the later notes are of the crystal, and not of that form.", "Another structure of this formula, one from Alexandria in space group Pmmn, lies 57 meV per atom below the crystal. That structure has a formation energy of −0.391 eV per atom and 18.8 Å³ per atom, and is listed with 10 atoms in its primitive cell. On its own mesh of k-points, that structure's gap is zero in r²SCAN.", "No moments survive from a start with parallel spins."]}, "run_times": {"relaxation_and_ground_state": ["The learned potential PET-MAD, first guess at the structure, which DFT may not use (10 atoms): 16 s on 4 vCPUs (AMD EPYC).", "r²SCAN single point, 4 runs (10 atoms): from 25 s (200 k-points, light settings) to 49 s (54 k-points, spin-polarised) on 4 vCPUs (Intel Xeon), summing to 2.3 min.", "r²SCAN single point, 4 runs (10 atoms): from 6 s (200 k-points, spin-polarised, light settings) to 11 s (480 k-points) on 16 vCPUs (AMD EPYC), summing to 32 s.", "r²SCAN relaxation, 4 runs (10 atoms): from 18 s (210 k-points, 7 steps) to 47 s (490 k-points, 4 steps) on 16 vCPUs, summing to 1.7 min.", "r²SCAN relaxation (10 atoms, 72 k-points, 5 steps): 33 s on 4 vCPUs (Intel Xeon).", "r²SCAN single point with band energies (10 atoms, 252 k-points, bands at 344 k-points): 13 s on 16 vCPUs (AMD EPYC).", "Together these used 52 vCPU-minutes."]}}